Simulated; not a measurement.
{"step": "CH3CH2OH* → CH2CH2OH* + H*", "covered_by": "(MeCp)*, 3 in the cell, or 1.9 a nm²", "abbreviations": {"MeCp": "methylcyclopentadienyl, C6H7"}, "face": "Rh(111)", "about": "Part of a network of reactions for the thermal atomic layer deposition of Rh on itself. The slab was cut from the crystal at rev-vdW-DF2's lattice (a = 3.811 Å), and is 6.6 Å thick, with its lowest 50% of atoms held. In rev-vdW-DF2's tests of this slab with Cl, CO and an adatom, a finer k-mesh than the energies' moved an energy of adsorption by up to 0.01 eV (0.6%), a wider cell (where the site was the same) by 0.04 eV (2.1%), and more held layers by 0.06 eV (3.0%), where the percentages are of those energies' mean size. The clean slab has no moment in rev-vdW-DF2, but r²SCAN+rVV10 has a magnetic state that is 3 meV an atom lower, which isn't used.", "method": "Plane-wave PAW DFT in our DFT code. rev-vdW-DF2 made the structures and vibrations, from starts that learned potentials proposed, and r²SCAN+rVV10, optB88-vdW and RPBE are single points on those structures. optB88-vdW is close kin to rev-vdW-DF2, so their agreement shows little. RPBE has no dispersion, so it binds large fragments too weakly, to the slab and to each other. A star marks what is adsorbed. Energies are electronic, with no zero-point energy unless they say so. PET-MAD ran with D3 dispersion. The slab is Rh100, with its lowest 50 atoms held, in a cell of 1.57 nm² by 25 Å, with a dipole correction. Its k-mesh is 2×2 shifted for structures and 3×3 for energies, which are extrapolated from a Gaussian smearing of 0.2 eV. Each energy had a search for lower electronic states. rev-vdW-DF2's also tested for a magnet, and the other methods have spin only where it found one. In a bond or a structure the slab's atoms are marked (s) and the layer's (l), and z is from the slab's highest atom under the layer alone. Atoms count as bonded within 1.22 times the sum of their covalent radii plus 0.1 Å, and hollows of different stacking aren't told apart. Wavenumbers are with the slab held still, so by the reduced mass the stretch of a bond to one of its atoms is too low, by up to about half where that atom is much the lighter. The layer is held still too, so the stretch of a heavy atom's bond to one of its light atoms can be several times too low. The layer's copies are spectators, and whatever the equation names is added to them. Every structure has that same count, which stay whole on the slab but are arranged anew, and its energy is taken against the layer alone, as its own search arranged it, which needn't be the lowest way. What is added can squeeze the spectators into the rest of a small cell, which can cost more than on a wide face at this coverage. Only a metal atom that is added, bare or in a complex, may bond to spectators, and not if one of its ligands is their like. Any other bond to one counts as another species, and so as another step. Whether such a layer would form, or last at a process's temperature, isn't tested here. Each reactant and product is at its lowest found, in a cell of its own with the whole layer.", "the_layer_alone_in_rev-vdW-DF2": {"copies_by_their_bonds": {"C to 1 Rh (×5)": 3}}, "search": "The learned potential PET-MAD began 18 scans and 40 guesses with the bonds half made, tried tops in 64 further arrangements of the spectators, and refined the lowest. DFT tried 3 of its lowest paths, and a lower one may exist. Moves between sites, of the spectators too, are taken to be faster than the step.", "known_errors": ["Against 15 barriers of small molecules on Ru, Rh, Ir and NiAl, derived from measurements (three are those of functionals that match molecular beams, one of them RPBE), the mean absolute error was 0.41 eV (46% of the mean size) in rev-vdW-DF2, 0.50 (55%) in r²SCAN+rVV10, 0.35 (39%) in optB88-vdW and 0.16 (18%) in RPBE. On average rev-vdW-DF2 put the 7 from the gas 0.56 eV (77%) too low, the 5 splittings on the surface 0.29 eV (31%) too low and the 3 recombinations 0.28 eV (22%) too high. In rev-vdW-DF2, 29 differences between them of over 0.2 eV (0.87 on average) were 58% off, and 86% had the right sign. So rev-vdW-DF2 missed our pass mark (0.2 eV and 25%, with differences under 50% off and 85% right in sign). RPBE met it. Trends between faces are barely tested. No measured case had a halogen, a precursor or a large ligand, or was on Mo or a silicide.", "That check is of clean faces. Among spectators only two values were checked, water's binding among O on Ru and CO's barrier to burning among O on Rh (with 0.44 of a layer, against the measured 0.5), and the mean absolute error was 0.18 eV (20% of the mean size) in rev-vdW-DF2, 0.33 (37%) in r²SCAN+rVV10, 0.18 (21%) in optB88-vdW and 0.27 (30%) in RPBE. These are too few for a pass.", "A lower arrangement may exist. A fragment that is no step's reactant has seldom had such a start.", "Of 161 random states and tops on covered faces, a search twice as long from another seed found one lower by over 0.1 eV for 29 (18%), by 1.12 eV at most, and only a higher one for 25. It found one for 1 of the 2 that had none.", "In 14 random cases with no spin in the narrower cells, VASP's r²SCAN+rVV10 gave the saddles' heights over their two ends within 0.008 eV of this program's on average (1.0% of their mean size), and 0.04 eV at worst."], "outcome": "The top is a saddle that was converged on DFT's forces, with a negative curvature along its mode. DFT relaxations from its two sides gave the structures before and after it. Those could stop at 0.05 eV/Å, so either may be a shelf and no true minimum.", "top_above_the_reactants_eV": {"covered": {"rev-vdW-DF2": 0.73, "r²SCAN+rVV10": 0.68, "optB88-vdW": 0.84, "RPBE": 1.06, "range": "0.38 eV, 46% of their mean size (0.16 eV without RPBE)"}, "clean": {"rev-vdW-DF2": 0.64, "r²SCAN+rVV10": 0.59, "optB88-vdW": 0.74, "RPBE": 0.91}}, "top_above_the_free_molecule_eV": {"covered": {"rev-vdW-DF2": 0.1, "r²SCAN+rVV10": -0.11, "optB88-vdW": 0.11, "RPBE": 1.35, "range": "1.46 eV, 350% of their mean size (0.22 eV without RPBE)", "signs": "differ"}, "clean": {"rev-vdW-DF2": -0.12, "r²SCAN+rVV10": -0.36, "optB88-vdW": -0.07, "RPBE": 0.96}}, "top_above_the_products_eV": {"covered": {"rev-vdW-DF2": 0.72, "r²SCAN+rVV10": 0.78, "optB88-vdW": 0.74, "RPBE": 0.61, "range": "0.17 eV, 24% of their mean size (0.06 eV without RPBE)"}, "clean": {"rev-vdW-DF2": 0.68, "r²SCAN+rVV10": 0.74, "optB88-vdW": 0.7, "RPBE": 0.63}}, "reaction_energy_eV": {"covered": {"rev-vdW-DF2": 0.01, "r²SCAN+rVV10": -0.1, "optB88-vdW": 0.1, "RPBE": 0.45, "range": "0.55 eV, 333% of their mean size (0.20 eV without RPBE)", "signs": "differ"}, "clean": {"rev-vdW-DF2": -0.04, "r²SCAN+rVV10": -0.15, "optB88-vdW": 0.05, "RPBE": 0.28}}, "rise_of_the_top_from_the_clean_face_eV": {"rev-vdW-DF2": 0.22, "r²SCAN+rVV10": 0.26, "optB88-vdW": 0.17, "RPBE": 0.4, "range": "0.23 eV, 88% of their mean size (0.09 eV without RPBE)", "signs": "agree"}, "rates": {"about": "By transition-state theory, at kT/h over the highest in free energy of the top and the two sides, with no tunnelling, diffusion or count of equivalent paths. Where two fragments meet, a constant is per site, and is to be multiplied by both coverages. The adsorbate's atoms vibrate harmonically on a rigid slab, with imaginary modes and those under 50 cm⁻¹ raised to that, which understates the entropy of what is loosely bound. They leave out the layer's own vibrations and the entropy of its arrangements.", "°C": [200, 300, 400], "forward": {"rev-vdW-DF2_zero_point_change_to_the_top_eV": -0.15, "rev-vdW-DF2_prefactor_over_the_top_at_300_°C_per_s": "7.5e+11", "log10_rate_constant_per_s": {"rev-vdW-DF2": [5.6, 6.7, 7.5], "r²SCAN+rVV10": [6.1, 7.2, 7.9], "optB88-vdW": [4.5, 5.8, 6.7], "RPBE": [2.1, 3.9, 5.1], "range": [4.0, 3.3, 2.8], "range_without_RPBE": [1.6, 1.4, 1.2]}}, "backward": {"rev-vdW-DF2_zero_point_change_to_the_top_eV": -0.02, "rev-vdW-DF2_prefactor_over_the_top_at_300_°C_per_s": "1.6e+13", "log10_rate_constant_per_s": {"rev-vdW-DF2": [5.7, 7.1, 8.0], "r²SCAN+rVV10": [5.0, 6.5, 7.5], "optB88-vdW": [5.4, 6.8, 7.8], "RPBE": [6.8, 8.0, 8.8], "range": [1.8, 1.5, 1.3], "range_without_RPBE": [0.7, 0.6, 0.5]}}, "from_the_gas": {"about": "Of an ideal gas that is trapped at every collision, and then either leaves or takes this step, on 15 sites a nm². It assumes a free way to where the path begins, which may be a ready hole in the layer, so the real chance may be orders of magnitude lower.", "collisions_per_site_and_s_at_10_Pa": [12000.0, 11000.0, 10000.0], "log10_chance_per_collision_if_the_way_in_is_free": {"rev-vdW-DF2": [-4.4, -4.3, -4.2], "r²SCAN+rVV10": [-2.2, -2.5, -2.7], "optB88-vdW": [-4.5, -4.4, -4.3], "RPBE": [-17.8, -15.4, -13.6], "range": [15.6, 12.9, 10.9], "range_without_RPBE": [2.3, 1.9, 1.6]}}}, "in_rev-vdW-DF2": {"apart": {"CH3CH2OH*": "no bond to the slab", "CH2CH2OH*": "C to 1 Rh; O to 1 Rh", "H*": "H to 3 Rh"}, "along_the_path": {"before": {"eV_against_the_top_on_the_structures_mesh": -0.69, "parting_C1–H3_Å": 1.1, "bonded": "O to 1 Rh"}, "top": {"eV_against_the_top_on_the_structures_mesh": 0.0, "parting_C1–H3_Å": 1.49, "bonded": "C to 1 Rh; H to 1 Rh; O to 1 Rh"}, "after": {"eV_against_the_top_on_the_structures_mesh": -0.58, "parting_C1–H3_Å": 2.42, "bonded": "C to 1 Rh; H to 3 Rh; O to 1 Rh"}}, "at_the_top": {"bonds_to_the_slab_Å": {"C1–Rh(s)": [2.25], "H3–Rh(s)": [1.65], "O8–Rh(s)": [2.33]}, "own_bonds_Å": {"C1–H2": 1.1, "C1–H4": 1.1, "C1–C5": 1.51, "C5–H6": 1.1, "C5–H7": 1.11, "C5–O8": 1.45, "O8–H9": 0.99}, "bader_charge_e": -0.06, "bader_charges_e": {"C1": -0.13, "H2": 0.04, "H3": 0.03, "H4": 0.02, "C5": 0.47, "H6": 0.02, "H7": 0.01, "O8": -1.04, "H9": 0.54}, "work_function_eV": {"the_layer_alone": 3.85, "with_it": 3.64}, "wavenumbers_cm-1": "912i 84 111 119 162 226 342 377 470 512 713 878 902 1028 1043 1132 1208 1280 1348 1379 1420 1745 2883 2920 2933 2971 3408", "to_the_nearest_spectators_Å": ["O8–H(l) 2.53", "H2–H(l) 2.53", "H3–H(l) 3.06"], "structure_Å": "C1 0.00 0.00 2.19; H2 -1.02 0.40 2.26; H3 0.60 -0.89 1.15; H4 0.00 -0.92 2.79; C5 1.03 0.95 2.74; H6 2.06 0.58 2.56; H7 0.89 1.08 3.83; O8 1.00 2.27 2.14; H9 0.07 2.56 2.05; Rh(s) -0.07 0.00 -0.06; Rh(s) 1.29 2.33 -0.17; H(l) 3.27 3.39 2.32; H(l) -3.33 1.42 2.48; H(l) 1.83 -3.43 2.35"}}, "notes": ["CH3CH2OH* is bound differently on the clean face (O to 1 Rh), so the two faces' values are of unlike states.", "Some of the clean face's values are from a cell of another width.", "In RPBE the reactant lies above the free molecule at this structure, so barriers and rates from that state mean little there."], "doubts": ["The barrier to getting through the layer from the gas has no estimate here, and may be what limits this step."], "run_times": ["a search for a fragment's layers with the learned potential PET-MAD (191 atoms): 3,828 s on 16 vCPUs (AMD EPYC).", "anneals by molecular dynamics, and relaxations with a learned potential, and not DFT (139 atoms): 109 s on one shared H100.", "relaxations with a learned potential, and not DFT (139 atoms): 2 s on one shared H100.", "rev-vdW-DF2 relaxation of a slab in our DFT code, 4 runs (139 atoms): 261 to 433 s each on 16 vCPUs (AMD EPYC).", "a run of our DFT code that needed more memory (139 atoms): 1,418 s on 16 vCPUs (AMD EPYC).", "rev-vdW-DF2 single point on a slab in our DFT code, with a search for lower electronic states (139 atoms): 635 s on 32 vCPUs (AMD EPYC).", "a search for a fragment's poses with the learned potential PET-MAD (109 atoms): 846 s on 16 vCPUs (AMD EPYC).", "a search for a step's saddles with the learned potential PET-MAD, 2 runs (109 to 148 atoms): 491 to 1,023 s each on 16 vCPUs (AMD EPYC).", "a search for a fragment's poses among spectators with the learned potential PET-MAD (148 atoms): 572 s on 16 vCPUs (AMD EPYC).", "rev-vdW-DF2 search for a saddle and its ends in our DFT code, with the learned potential PET-MAD choosing the steps (148 atoms): 2,859 s on 16 vCPUs (Intel Xeon).", "rev-vdW-DF2 single point on a slab in our DFT code, with a search for lower electronic states, 3 runs (139 to 148 atoms): 92 to 1,577 s each on 16 vCPUs (AMD EPYC, Intel Xeon).", "r²SCAN+rVV10 single point on a slab in our DFT code, with a search for lower electronic states, 2 runs (139 to 148 atoms): 503 to 1,041 s each on 16 vCPUs (Intel Xeon).", "optB88-vdW single point on a slab in our DFT code, with a search for lower electronic states, 2 runs (139 to 148 atoms): 136 to 456 s each on 16 vCPUs (AMD EPYC, Intel Xeon).", "RPBE single point on a slab in our DFT code, with a search for lower electronic states, 2 runs (139 to 148 atoms): 117 to 290 s each on 16 vCPUs (AMD EPYC, Intel Xeon).", "rev-vdW-DF2 force constants of an adsorbate by finite differences in our DFT code, 2 runs (148 atoms): 863 to 2,096 s each on 16 vCPUs (AMD EPYC, Intel Xeon)."]}